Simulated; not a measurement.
{"formula": "BaRuSbO6", "space_group": "P312", "property": "dielectric response", "method": {"name": "r²SCAN finite displacements for the vibrations and the Born charges, by forces and Berry phases, and HSE06 perturbation theory for the electronic permittivity, at 0 K, in its magnetic order and averaged over that order's domains", "program": "dft", "known_error": "In our tests of this method on magnetic insulators in which HSE06 gave a value, most of them with a U, the electronic permittivity was typically 5% from the measured one (12 crystals, whose mean errors reached 10%), and the static one typically 7% (15, many measured at room temperature, whose mean errors reached 21%), but no tested crystal had a moment on a 4d or 5d metal."}, "notes": ["Perturbation theory here doesn't take r²SCAN with spin, so the electronic permittivity is HSE06's, on the same structure.", "The indices and the reflectance, at normal incidence, hold well below the gap and above the vibrations, and the polarisability is by Clausius and Mossotti's relation. A single permittivity is a mean over directions, and the single index and the reflectance follow from the mean electronic permittivity. The principal indices are listed lowest first, and the birefringence is their spread.", "Tensors have x along a and y in the plane of a and b, and a Born tensor is that of the atom at its site's listed position, with a row for each direction of the field.", "The listed frequencies are harmonic, at Γ and transverse, with each degenerate set given once. Stability away from Γ wasn't calculated.", "The static permittivity is for a cell that keeps its shape, so it leaves out any part from a piezoelectric strain.", "The values leave out spin–orbit coupling.", "The remaining notes are on the crystal's structure and ground state.", "The magnetic orders were compared without spin–orbit coupling, which is strong on Ru, and can change which is lowest.", "r²SCAN can choose the wrong magnetic order, or give one to a crystal that really has none."], "caution": "Some of these results are doubtful; see the notes after them.", "structure": {"cell": {"a": 5.273, "c": 5.782}, "sites": [["Ba", "1a", 0, 0, 0], ["Ru", "1d", "1/3", "2/3", 0.5], ["Sb", "1f", "2/3", "1/3", 0.5], ["O", "6l", 0.0054, 0.3849, 0.6901]], "relaxed_in": "r²SCAN", "starting_structure": "a calculated one from the Alexandria database"}, "values": {"static_permittivity": 12.5, "electronic_permittivity": 4.15, "ionic_permittivity": 8.34, "refractive_index": 2.04, "principal_refractive_indices": [1.793, 2.15, 2.15], "birefringence": 0.357, "reflectance_below_the_gap": 0.117, "electronic_polarisability_Å3_per_formula_unit": 17.0, "static_permittivity_tensor": [[14.5, 0, 0], [0, 14.5, 0], [0, 0, 8.51]], "electronic_permittivity_tensor": [[4.62, 0, 0], [0, 4.62, 0], [0, 0, 3.21]], "born_charges_e": [{"site": "Ba", "mean": 2.98, "tensor": [[2.53, 0, 0], [0, 2.53, 0], [0, 0, 3.89]]}, {"site": "Ru", "mean": 4.72, "tensor": [[5.52, 0, 0], [0, 5.52, 0], [0, 0, 3.11]]}, {"site": "Sb", "mean": 4.71, "tensor": [[6.23, 0, 0], [0, 6.23, 0], [0, 0, 1.65]]}, {"site": "O", "mean": -2.07, "tensor": [[-2.44, -0.89, 0.26], [-1.04, -2.32, 0.68], [0.09, 0.7, -1.44]]}], "infrared_active_frequencies_cm-1": [92, 114, 149, 201, 242, 286, 328, 468, 510, 524, 540, 593, 641], "permittivity_that_each_adds": [1.94, 1.35, 0.02, 0.25, 0.05, 1.76, 0.06, 2.01, 0.55, 0.01, 0.0, 0.34, 0.0], "other_optical_frequencies_cm-1": [284, 636, 671], "highest_polar_longitudinal_frequency_cm-1": 684}, "ground_state": {"method": "r²SCAN", "program": "dft", "energy_above_hull_meV_per_atom": 26, "magnetic_order": "antiferromagnetic"}, "notes_on_the_results": {"notes": ["Of the 8.34 that the ions add to the mean permittivity, 2.01 comes from the vibration at 468 cm⁻¹ (kinetic energy 87% O and 13% Ru), 1.94 from that at 92 cm⁻¹ (70% Ba and 11% Sb) and 1.76 from that at 286 cm⁻¹ (60% O and 37% Sb). The polar vibrations' mean frequency, weighted by what each adds and taken over inverse squares, is 149 cm⁻¹.", "The lowest optical vibration's kinetic energy is 70% Ba and 11% Sb, and the highest one's 100% O.", "Where the gap without exact exchange is narrow or closed, as it is here, HSE06's electronic permittivity can be far off.", "For comparison, the crystal was relaxed again and calculated wholly in PBEsol, with a U of 3.5 eV on Ru. Its volume there is 1.1% smaller. Its gap on the k-mesh is then 1.26 eV. That gives a mean electronic permittivity of 5.02 and a static one of 13.6, with the lowest vibration at 92 cm⁻¹. That relaxation, and any run in PBEsol with phonons or Berry phases, count in this record's times, but not in its values.", "The remaining notes are on the crystal's structure and ground state.", "A non-collinear magnetic order, of which none was calculated, is likely to be lower.", "Without a U, the gap in r²SCAN of a compound with moments on an open d shell can be several times too narrow."]}, "run_times": {"this_property": ["r²SCAN finite-difference Γ-point phonons with their ground state (18 atoms, 90 k-points, spin-polarised): 9.8 min on 16 vCPUs (Intel Xeon).", "r²SCAN single point with Berry-phase polarisation, 28 runs (18 atoms, 196 k-points, spin-polarised): 32 s to 1.8 min each on 16 vCPUs (Intel Xeon), summing to 31 min.", "HSE06 single point (18 atoms, 36 k-points, spin-polarised): 74 s on 16 vCPUs (Intel Xeon).", "HSE06 DFPT permittivity and Born charges with their ground state (18 atoms, 36 k-points, further k-points of its own for the field's response, spin-polarised): 11 min on 32 vCPUs (Intel Xeon).", "PBEsol+U single point (18 atoms, 36 k-points, spin-polarised): 21 s on 4 vCPUs (AMD EPYC).", "PBEsol+U single point (18 atoms, 128 k-points, spin-polarised): 19 s on 16 vCPUs (AMD EPYC).", "PBEsol+U relaxation (18 atoms, 36 k-points, spin-polarised, 6 steps): 15 s on 16 vCPUs (AMD EPYC).", "PBEsol+U single point with band energies, 2 runs (18 atoms, 128 k-points, spin-polarised): 18 s (bands at 10 k-points) and 27 s (bands at 66 k-points) on 16 vCPUs (AMD EPYC).", "PBEsol+U DFPT Γ-point phonons, permittivity and Born charges with their ground state (18 atoms, 90 k-points, further k-points of its own for the field's response, spin-polarised): 3.1 min on 16 vCPUs (Intel Xeon).", "Together these used 18 vCPU-hours."]}}